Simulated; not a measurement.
{"formula": "HgHfCl6", "space_group": "R-3", "property": "relaxed structure and formation energy", "method": {"name": "r²SCAN+rVV10", "program": "dft"}, "notes": ["A learned potential took the relaxation's first steps, and DFT finished it. No distortion of lower symmetry was looked for, except any that an order of spins or orbitals brings, so the crystal may be unstable against one.", "The values with spin–orbit coupling rest on a further run, with no atom moved. All the others leave it out.", "The hull is built from a list of measured and predicted phases of these elements, in the same method. Most of those were relaxed by a learned potential and then loosely by DFT, which in a few left the potential's cell as it was.", "In our tests the cohesive energies of 22 transition metals missed by 0.4 eV per atom on average, and a compound carries its elements' errors in proportion.", "The formation energy is relative to solid Hg, hcp Hf and Cl₂ molecules.", "Our list of phases has no other structure of this formula, so none was compared.", "The gap of a halide in r²SCAN+rVV10 is typically 25 to 35% too narrow, by our tests."], "structure": {"cell": {"a": 6.28, "c": 17.414}, "sites": [["Hg", "3a", 0, 0, 0], ["Hf", "3b", 0, 0, 0.5], ["Cl", "18f", 0.0163, 0.3286, 0.4197]], "relaxed_in": "r²SCAN+rVV10", "before_relaxation": {"source": "a calculated one from the Alexandria database", "space_group": "R-3", "cell": {"a": 6.504, "c": 17.662}, "sites": [["Hg", "3a", 0, 0, 0], ["Hf", "3b", 0, 0, 0.5], ["Cl", "18f", 0.002, 0.3126, 0.4206]]}}, "values": {"formation_energy_eV_per_atom": -1.647, "energy_above_hull_meV_per_atom": 25, "cohesive_energy_eV_per_atom": 3.56, "band_gap_eV": 2.58, "gap_is_direct": true, "least_direct_gap_eV": 2.58, "density_g_per_cm3": 4.96, "volume_Å3_per_atom": 24.78, "magnetic_order": "none", "formation_energy_with_spin_orbit_eV_per_atom": -1.64, "band_gap_with_spin_orbit_eV": 2.56, "least_direct_gap_with_spin_orbit_eV": 2.56, "dimensions_of_bonding": 3, "is_polar": false, "nearest_neighbours_Å": {"Hf–Cl": 2.45, "Hg–Cl": 2.67}, "neighbours": {"Hg": "6 Cl at 2.67 Å [HgCl₆ octahedron]", "Hf": "6 Cl at 2.45 Å [HfCl₆ octahedron]", "Cl": "1 Hf at 2.45 Å and 1 Hg at 2.67 Å (Hf–Cl–Hg 130°)"}, "lowest_mixture_of_other_formulas": [{"formula": "HfCl4", "space_group": "P2/c", "share_of_atoms": 0.625, "formation_energy_eV_per_atom": -2.168, "structure_is_from": "the Materials Project"}, {"formula": "HgCl2", "space_group": "Pnma", "share_of_atoms": 0.375, "formation_energy_eV_per_atom": -0.845, "structure_is_from": "the Materials Project"}], "energy_above_that_mixture_meV_per_atom": 25}, "notes_on_the_results": {"notes": ["Through its 6 Cl, Hg shares corners with 6 Hf. Through its 6 Cl, Hf shares corners with 6 Hg.", "No moments survive from a start with parallel spins.", "The band gap is direct, at the zone-boundary point k = (0, 0.5, 1). Here k is in the reciprocal axes of the conventional cell."], "on_the_method": {"known_error": "On compounds with a large volume per atom in our tests, it missed measured formation enthalpies by 0.06 eV per atom and volumes by 1.7% on average. Its competing phases and elements may have used any of our builds. Put on one zero, their energies agreed within 0.13 meV per atom in nine of ten, but about one magnetic run in fifty ended in another state."}}, "run_times": {"relaxation_and_ground_state": ["The learned potential PET-MAD, first guess at the structure, which DFT may not use (8 atoms): 21 s on 4 vCPUs (AMD EPYC).", "r²SCAN+rVV10 single point, 3 runs (8 atoms): from 7 s (50 k-points) to 13 s (4×4×4 k-mesh, spin-polarised) on 4 vCPUs (Intel Xeon), summing to 32 s.", "r²SCAN+rVV10 relaxation (8 atoms, 4×4×4 k-mesh, 5 steps): 14 s on 4 vCPUs (Intel Xeon).", "r²SCAN+rVV10 single point with band energies, 2 runs (8 atoms, 4×4×4 k-mesh): 9 s (bands at 7 k-points) and 13 s (bands at 68 k-points) on 4 vCPUs (Intel Xeon).", "r²SCAN+rVV10+SOC single point with band energies (8 atoms, 50 k-points, bands at 7 k-points): 7 s on 16 vCPUs (Intel Xeon).", "Together these used 7.8 vCPU-minutes."]}}